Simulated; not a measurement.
{"formula": "EuHfSi2O7", "space_group": "C2", "property": "orbital make-up of the electronic states", "method": {"name": "r²SCAN, with Löwdin's projections of the states", "program": "our DFT code", "known_error": "In our tests on 61 crystals, our DFT code and VASP agreed within 0.05 eV on a centre and 1 point on a share nine times in ten, but another choice of orbitals often changes a share by 10 to 60% of itself, and typically moves a centre by 0.1 eV, or by 0.3 for an early metal's d and 0.7 for a metal's p."}, "notes": ["Our DFT code projects the states on free atoms' orbitals, made orthogonal by Löwdin's method, and our own script averages over energy, so counts and shares are approximate.", "A shell's centre is the mean energy of the middle 80% of its filled states, over all its element's atoms, and its marks are the means around their 10% and 90% points. Its count includes its share of the bonds, so a formally empty shell has one too.", "What a shell has below the lowest energy that is counted, as in the 2s bands of N, O and F, is left out, so its count can be short.", "Energies are from the valence-band top, and states are counted down to −12 eV. A shell may have gaps between its marks, so its centre is a mean and needn't be a level. Weight in a distant band can pull a mark far out, and the centre too.", "The shares of the highest filled and the lowest empty state are means over any states that are degenerate with them. Those within 0.3 eV can differ, since a flatter band nearby can outweigh that state.", "The rest of the states lies in shells that aren't named, such as most elements' outer s, or in no orbital, as between the atoms. At the lowest empty state it is so large that the named shells are a poor description. Most metals' empty p shells aren't projected on, so their neighbours' counts and shares take in part of that weight.", "The d shell of Eu is wide enough to take in part of the neighbours' states, so its weight in the filled states can be too high.", "These states are calculated without spin–orbit coupling, which would split Eu 4f and Hf 5d.", "The remaining notes are on the crystal's structure and ground state.", "r²SCAN can make the volume of a compound of divalent Eu 5% too small.", "r²SCAN puts europium's filled 4f states too high, so the real gap may be much wider than r²SCAN's.", "With spin–orbit coupling a gap in r²SCAN is usually too narrow, so it needn't be nearer the real one than the gap without.", "r²SCAN can choose the wrong magnetic order, or give one to a crystal that really has none."], "caution": "The crystal's structure or ground state is in some doubt; see the notes after the results.", "structure": {"cell": {"a": 7.002, "b": 8.703, "c": 4.682, "beta": 100.27}, "sites": [["Eu", "2a", 0, 0, 0], ["Hf", "2a", 0, 0.5998, 0], ["Si", "4c", 0.2098, 0.2755, 0.4249], ["O", "2b", 0, 0.2112, 0.5], ["O", "4c", 0.1352, 0.7802, 0.2765], ["O", "4c", 0.1756, 0.4364, 0.2453], ["O", "4c", 0.2223, 0.6424, 0.78]], "relaxed_in": "r²SCAN", "starting_structure": "a calculated one from the Open Quantum Materials Database"}, "values": {"filled_shells": {"Eu 5d": {"electrons_per_atom": 0.8, "centre_eV": -7.14, "lower_mark_eV": -9.4, "upper_mark_eV": -5.2}, "Eu 4f": {"electrons_per_atom": 6.9, "centre_eV": -0.09, "lower_mark_eV": -0.2, "upper_mark_eV": 0.0}, "Hf 5d": {"electrons_per_atom": 1.6, "centre_eV": -7.85, "lower_mark_eV": -9.8, "upper_mark_eV": -5.6}, "Si 3p": {"electrons_per_atom": 0.8, "centre_eV": -8.66, "lower_mark_eV": -9.8, "upper_mark_eV": -6.6}, "O 2p": {"electrons_per_atom": 4.8, "centre_eV": -6.97, "lower_mark_eV": -9.4, "upper_mark_eV": -5.2}}, "shares_within_0.3_eV_of_the_valence_band_top_percent": {"Eu 4f": 98, "O 2p": 1, "Hf 5d": 1}, "shares_within_0.3_eV_of_the_conduction_band_bottom_percent": {"Hf 5d": 39, "Eu 5d": 17, "O 2p": 6, "Eu 4f": 2, "Si 3p": 2, "the rest": 33}, "shares_of_the_highest_filled_state_percent": {"Eu 4f": 97, "O 2p": 1, "Hf 5d": 1, "Eu 5d": 1}, "shares_of_the_lowest_empty_state_percent": {"Eu 5d": 7, "Hf 5d": 3, "Si 3p": 2, "Eu 4f": 2, "O 2p": 1, "the rest": 85}, "other_spins_edge_below_the_valence_band_top_eV": 4.78, "other_spins_edge_above_the_conduction_band_bottom_eV": 0.19, "top_and_bottom_have_opposite_spins": false}, "ground_state": {"method": "r²SCAN", "program": "our DFT code", "energy_above_hull_meV_per_atom": 17, "magnetic_order": "ferromagnetic", "kind_of_order_is_decided_in_this_method": false}, "notes_on_the_results": {"notes": ["The remaining notes are on the crystal's structure and ground state.", "The magnetic order is undecided, since the lowest states are too close to rank with confidence.", "The gap depends on the order: in r²SCAN and on the same k-points, another state, with opposed spins and no net moment, has a gap that is 0.09 eV wider."]}, "run_times": {"this_property": ["Our DFT code, r²SCAN single point with density of states (11 atoms, 252 k-points, 1,200-point k-mesh for the density of states, spin-polarised): 49 s on 16 vCPUs (AMD EPYC)."]}}